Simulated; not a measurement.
{"formula": "La2AgCuO2Te2", "space_group": "P-4m2", "property": "orbital make-up of the electronic states", "method": {"name": "r²SCAN, with Löwdin's projections of the states", "program": "our DFT code", "known_error": "In our tests on 61 crystals, our DFT code and VASP agreed within 0.05 eV on a centre and 1 point on a share nine times in ten, but another choice of orbitals often changes a share by 10 to 60% of itself, and typically moves a centre by 0.1 eV, or by 0.3 for an early metal's d and 0.7 for a metal's p."}, "notes": ["Our DFT code projects the states on free atoms' orbitals, made orthogonal by Löwdin's method, and our own script averages over energy, so counts and shares are approximate.", "A shell's centre is the mean energy of the middle 80% of its filled states, over all its element's atoms, and its marks are the means around their 10% and 90% points. Its count includes its share of the bonds, so a formally empty shell has one too.", "What a shell has below the lowest energy that is counted, as in the 2s bands of N, O and F, is left out, so its count can be short.", "Energies are from the valence-band top, and states are counted down to −12 eV, or −17 for Te 5s. A shell may have gaps between its marks, so its centre is a mean and needn't be a level. Weight in a distant band can pull a mark far out, and the centre too.", "The shares of the highest filled and the lowest empty state are means over any states that are degenerate with them. Those within 0.3 eV can differ, since a flatter band nearby can outweigh that state.", "The rest of the states lies in shells that aren't named, such as most elements' outer s, or in no orbital, as between the atoms. Most metals' empty p shells aren't projected on, so their neighbours' counts and shares take in part of that weight.", "The d shell of La is wide enough to take in part of the neighbours' states, so its weight in the filled states can be too high.", "The f shell of La is empty in the free atom, so its count is mixed in from other states, and its weight in the filled states depends much on the projection.", "r²SCAN puts the empty f levels of La too low, so their share of the lowest empty states can be too high.", "These states are calculated without spin–orbit coupling, which would split Te 5p.", "The remaining notes are on the crystal's structure and ground state.", "r²SCAN puts Cu's and Ag's filled d levels too high, so such a compound's gap is typically 0.6 to 1.1 eV too narrow, and can close.", "With spin–orbit coupling a gap in r²SCAN is usually too narrow, so it needn't be nearer the real one than the gap without."], "structure": {"cell": {"a": 4.21, "c": 9.703}, "sites": [["Ag", "1a", 0, 0, 0], ["La", "2g", 0, 0.5, 0.3793], ["Cu", "1b", 0.5, 0.5, 0], ["O", "1c", 0.5, 0.5, 0.5], ["O", "1d", 0, 0, 0.5], ["Te", "2g", 0, 0.5, 0.8127]], "relaxed_in": "r²SCAN", "starting_structure": "a calculated one from the Open Quantum Materials Database"}, "values": {"filled_shells": {"Ag 4d": {"electrons_per_atom": 9.9, "centre_eV": -4.6, "lower_mark_eV": -5.3, "upper_mark_eV": -2.6}, "La 5d": {"electrons_per_atom": 1.4, "centre_eV": -4.08, "lower_mark_eV": -6.6, "upper_mark_eV": -1.8}, "La 4f": {"electrons_per_atom": 0.2, "centre_eV": -3.12, "lower_mark_eV": -4.4, "upper_mark_eV": -0.9}, "Cu 3d": {"electrons_per_atom": 9.9, "centre_eV": -2.01, "lower_mark_eV": -3.0, "upper_mark_eV": -1.0}, "O 2p": {"electrons_per_atom": 4.7, "centre_eV": -3.86, "lower_mark_eV": -4.6, "upper_mark_eV": -2.9}, "Te 5s": {"electrons_per_atom": 1.7, "centre_eV": -11.45, "lower_mark_eV": -11.8, "upper_mark_eV": -8.9}, "Te 5p": {"electrons_per_atom": 4.8, "centre_eV": -2.88, "lower_mark_eV": -5.2, "upper_mark_eV": -0.8}}, "shares_within_0.3_eV_of_the_valence_band_top_percent": {"Te 5p": 62, "Cu 3d": 18, "Ag 4d": 7, "La 5d": 5, "O 2p": 3, "La 4f": 2, "the rest": 2}, "shares_within_0.3_eV_of_the_conduction_band_bottom_percent": {"La 5d": 38, "La 4f": 23, "Te 5p": 3, "Te 5s": 3, "O 2p": 3, "Ag 4d": 1, "Cu 3d": 1, "the rest": 28}, "shares_of_the_highest_filled_state_percent": {"Te 5p": 66, "Cu 3d": 16, "Ag 4d": 7, "O 2p": 5, "La 5d": 4, "La 4f": 1, "the rest": 1}, "shares_of_the_lowest_empty_state_percent": {"La 5d": 51, "La 4f": 7, "Te 5s": 4, "O 2p": 3, "Te 5p": 2, "Ag 4d": 2, "Cu 3d": 1, "the rest": 29}}, "ground_state": {"method": "r²SCAN", "program": "our DFT code", "energy_above_hull_meV_per_atom": 29, "magnetic_order": "none"}, "run_times": {"this_property": ["Our DFT code, r²SCAN single point with density of states (8 atoms, 108 k-points, 1,014-point k-mesh for the density of states): 18 s on 16 vCPUs (AMD EPYC)."]}}